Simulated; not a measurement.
{"formula": "MnPd5Sb", "space_group": "P4/mmm", "property": "magnetic ground state among collinear orders", "method": {"name": "r²SCAN", "program": "dft", "known_error": "On metals of V to Ni other than oxides and halides in our tests, it told rightly whether a magnet has a net moment or is an antiferromagnet in 82 of 96, made strong magnets' net moments 14% too large on average, and gave moments to 13 of 22 that have no magnetic order. Its competing phases and elements may have used one too. Put on one zero, their energies agreed within 0.13 meV per atom in nine of ten, but about one magnetic run in fifty ended in another state."}, "notes": ["The moments are spins alone, and a site's is that within a sphere whose radius is about 0.4 of its atom's shortest bond.", "A label such as Pd1 counts that element's sites, in the structure's order.", "The values with spin–orbit coupling rest on a further run, with no atom moved and the spins started along c. All the others leave it out.", "The polarisation is averaged over about 0.1 eV.", "Moments that are too large can reverse the polarisation's sign, as they do in iron.", "In our tests r²SCAN made most magnetic metals' net moments too large, a few by over half. A weak moment can be several times too large, and even a large one may not be real."], "caution": "Some of these results are doubtful; see the notes after them.", "values": {"magnetic_order": "ferromagnetic", "kind_of_order_is_decided_in_this_method": true, "net_moment_μB_per_formula_unit": 4.58, "magnetisation_T": 0.46, "site_moments_μB": {"Mn": 4.25, "Pd1": 0.12, "Pd2": 0.06}, "spin_polarisation_at_fermi_level_percent": 27, "with_spin_orbit": {"sizes_of_spin_moments_μB": {"Mn": 4.24}, "net_spin_moment_μB_per_formula_unit": 4.55}, "without_it_on_the_same_k_points": {"sizes_of_spin_moments_μB": {"Mn": 4.24}, "net_spin_moment_μB_per_formula_unit": 4.55}, "list_of_orders": [{"order": "parallel spins", "energy_meV_per_magnetic_atom": 0}, {"order": "spins opposed in none of the Mn–Mn pairs at 4.00 Å and half at 7.29 Å", "energy_meV_per_magnetic_atom": 11.0}, {"order": "spins opposed in half of the Mn–Mn pairs at 4.00 Å and all at 7.29 Å", "energy_meV_per_magnetic_atom": 15.6}, {"order": "spins opposed in none of the Mn–Mn pairs at 4.00 Å and all at 7.29 Å", "energy_meV_per_magnetic_atom": 24}, {"order": "spins opposed in all of the Mn–Mn pairs at 4.00 Å and none at 7.29 Å", "energy_meV_per_magnetic_atom": 42}]}, "structure": {"cell": {"a": 3.999, "c": 7.294}, "sites": [["Mn", "1a", 0, 0, 0], ["Pd", "1c", 0.5, 0.5, 0], ["Pd", "4i", 0, 0.5, 0.2625], ["Sb", "1d", 0.5, 0.5, 0.5]], "relaxed_in": "r²SCAN", "starting_structure": "a calculated one from the Open Quantum Materials Database"}, "ground_state": {"method": "r²SCAN", "program": "dft", "energy_above_hull_meV_per_atom": 8}, "notes_on_the_results": {"notes": ["By their coarse meshes of k-points, the list's energies can be several meV off.", "This is the lowest state found from seven collinear starts. The list's distances and energies, per Mn, are from rougher runs with fewer k-points, on the structure relaxed from parallel spins. With the two compared states relaxed and with the full k-points, the best other state of short period (spins opposed in half of the pairs at 4.00 Å and all at 7.29 Å) lies 22 meV per Mn higher. An order that turns over less often, as with two layers up and two down, or unevenly, as with one spin in four, lies closer to parallel spins, at +19.8 meV per Mn with the full k-points, but isn't counted as the best other state. The list leaves out further states, from +36 up."]}}